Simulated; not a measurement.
{"formula": "ZrTiCSb", "space_group": "P-6m2", "property": "optical response and colour of a metal", "method": {"name": "r²SCAN", "program": "dft", "known_error": "In our tests on 21 metals, its reflectance near 633 nm missed the measured one by 4 percentage points in the median, but by 19 to 28 in copper, TiN and AuAl₂, and in an earlier test by 38 in VN."}, "notes": ["The spectrum is that of independent particles, without local fields or spin–orbit coupling. The free electrons' damping isn't calculated, but taken as 0.1 eV. The transitions between bands are smeared by 0.1 eV, and their lifetimes, which would smooth peaks and dips, are left out.", "A reflectance is a flat surface's at normal incidence, and the colour is that of its mirror reflection in daylight. They and ε are means over polarisations. The film is free-standing and has that mean ε, and the sunlight is AM1.5G. The sphere is far smaller than the wavelength, and a value for a range is a mean over photon energy. The dip is the lowest clear local minimum from 390 to 750 nm, and its place is only rough.", "The lowest plasmon is taken as the first energy at which ε₁ rises through zero with an ε₂ under 2, or under 5 if that zero is sharp. The strongest peak of energy loss can lie far higher. Over 8 eV ε₁ often grazes zero, so the plasmon can be many eV wide, and another zero could have counted. Its energy hasn't been tested against measurement."], "structure": {"cell": {"a": 3.351, "c": 13.539}, "sites": [["Zr", "2g", 0, 0, 0.3278], ["Ti", "2h", "1/3", "2/3", 0.1571], ["C", "2i", "2/3", "1/3", 0.2344], ["Sb", "1a", 0, 0, 0], ["Sb", "1d", "1/3", "2/3", 0.5]], "relaxed_in": "r²SCAN", "starting_structure": "a calculated one from the Open Quantum Materials Database"}, "values": {"unscreened_plasma_energy_of_free_electrons_eV": 4.61, "least_unscreened_plasma_energy_over_polarisations_eV": 3.3, "polarisation_of_plasmon_and_onset": "across c", "lowest_plasmon_eV": 18.72, "interband_onset_eV": null, "reflectance_percent": {"450 nm": 40, "550 nm": 54, "633 nm": 55, "650 nm": 55}, "permittivity_at_633_nm": {"ε1": -2.5, "ε2": 20}, "dip_in_reflectance": {"wavelength_nm": 440, "reflectance_percent": 40}, "interband_ε2": {"0.5 eV": 46, "0.75 eV": 32, "1 eV": 30, "1.25 eV": 28, "1.5 eV": 26, "2 eV": 19, "3 eV": 12, "5 eV": 11}, "plasmonic_quality_−ε1/ε2_at_633_nm": 0.13, "colour_CIELAB": {"L*": 78, "a*": 1, "b*": 13, "C*": 13}, "sunlight_absorbed_by_an_opaque_piece_percent": 43, "daylight_through_a_10_nm_film_percent": 29, "width_of_hyperbolic_range_eV": 0.0, "absorption_of_a_small_sphere_in_water_um2_per_um3": {"400 to 700 nm": 17, "700 to 1350 nm": 5.5}, "mean_interband_ε2_from_800_to_2500_nm": 31}, "ground_state": {"method": "r²SCAN", "program": "dft", "energy_above_hull_meV_per_atom": 85, "magnetic_order": "none"}, "notes_on_the_results": {"notes": ["The free electrons' plasma energy is 4.61 eV (5.1 across c and 3.3 along c). The plasmon is given for light polarised across c, where the crystal conducts best. That polarisation's ε₁ first rises through zero at 2.51 eV, but with an ε₂ of 11 that is too damped to count as a plasmon. The lowest zero that is sharp, or has little loss, is the plasmon at 18.72 eV.", "Up to 8 eV, the mean ε₂ of the transitions between bands has a local peak of 14 at 4.1 eV. For light polarised across c, the ε₂ of the transitions between bands is already over 1 at 0.3 eV, the lowest energy that is looked at, so no onset is given. A clear window, in which it stays under 1 just above the plasmon, is looked for only where the plasmon lies under 5 eV.", "At 633 nm, by axis, ε is −5.4 + 23i across c and 3.2 + 14i along c. Depending on the polarisation, it reflects 61% across c and 45% along c, a contrast of 16 points.", "The absorption of a small sphere of it in water has no strong, clear peak between 0.5 and 5 eV, but rises to 46 μm² per μm³ by 5 eV. The sphere's plasmon needs ε₁ near −3.5 and a small ε₂.", "From 4.11 eV to 4.94 eV, ε₁ is negative for one polarisation and positive for another, and that is the widest of several such stretches. But to count as hyperbolic it has to be larger in size than ε₂ in both, and no such range is 0.05 eV wide. Within that stretch it comes nearest at 4.47 eV, where ε is −2.3 + 11i across c and 3.4 + 16i along c."]}, "run_times": {"this_property": ["r²SCAN single point with independent-particle optics (8 atoms, 676 k-points, 105 bands, k·p interpolation between the k-points): 2.0 min on 4 vCPUs (Intel Xeon)."]}}